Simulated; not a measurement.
{"formula": "ZrCu3", "space_group": "Fm-3m", "property": "optical response and colour of a metal", "method": {"name": "r²SCAN", "program": "dft", "known_error": "In our tests on 21 metals, its reflectance near 633 nm missed the measured one by 4 percentage points in the median, but by 19 to 28 in copper, TiN and AuAl₂, and in an earlier test by 38 in VN."}, "notes": ["The spectrum is that of independent particles, without local fields or spin–orbit coupling. The free electrons' damping isn't calculated, but taken as 0.1 eV. The transitions between bands are smeared by 0.1 eV, and their lifetimes, which would smooth peaks and dips, are left out.", "A reflectance is a flat surface's at normal incidence, and the colour is that of its mirror reflection in daylight. They and ε are means over polarisations. The film is free-standing and has that mean ε, and the sunlight is AM1.5G. The sphere is far smaller than the wavelength, and a value for a range is a mean over photon energy. The dip is the lowest clear local minimum from 390 to 750 nm, and its place is only rough.", "r²SCAN puts the filled d bands of Cu too high, so any transitions from them begin too low, in a true metal by some tenths of an eV.", "The lowest plasmon is taken as the first energy at which ε₁ rises through zero with an ε₂ under 2, or under 5 if that zero is sharp. The strongest peak of energy loss can lie far higher. Over 8 eV ε₁ often grazes zero, so the plasmon can be many eV wide, and another zero could have counted. Its energy hasn't been tested against measurement."], "caution": "The crystal's structure or ground state is in some doubt; see the notes after the results.", "values": {"unscreened_plasma_energy_of_free_electrons_eV": 5.04, "lowest_plasmon_eV": 13.76, "interband_onset_eV": null, "reflectance_percent": {"450 nm": 49, "550 nm": 34, "633 nm": 49, "650 nm": 50}, "permittivity_at_633_nm": {"ε1": -2.5, "ε2": 11}, "dip_in_reflectance": {"wavelength_nm": 560, "reflectance_percent": 34}, "interband_ε2": {"0.5 eV": 87, "0.75 eV": 33, "1 eV": 20, "1.25 eV": 15, "1.5 eV": 12, "2 eV": 9.9, "3 eV": 10, "5 eV": 10}, "plasmonic_quality_−ε1/ε2_at_633_nm": 0.22, "colour_CIELAB": {"L*": 69, "a*": 12, "b*": -10, "C*": 16}, "sunlight_absorbed_by_an_opaque_piece_percent": 42, "daylight_through_a_10_nm_film_percent": 42, "absorption_of_a_small_sphere_in_water_um2_per_um3": {"400 to 700 nm": 19, "700 to 1350 nm": 8.1}, "mean_interband_ε2_from_800_to_2500_nm": 27}, "structure": {"cell": {"a": 6.101}, "sites": [["Zr", "4a", 0, 0, 0], ["Cu", "4b", 0.5, 0.5, 0.5], ["Cu", "8c", 0.25, 0.25, 0.25]], "relaxed_in": "r²SCAN", "starting_structure": "a calculated one from the Alexandria database"}, "ground_state": {"method": "r²SCAN", "program": "dft", "energy_above_hull_meV_per_atom": 88, "magnetic_order": "none"}, "notes_on_the_results": {"notes": ["The mean ε₁ first rises through zero at 2.11 eV, but with an ε₂ of 8.3 that is too damped to count as a plasmon. The lowest zero that is sharp, or has little loss, is the plasmon at 13.76 eV.", "Up to 8 eV, the mean ε₂ of the transitions between bands has local peaks of 16 at 2.7 eV, 12 at 3.9 eV and 12 at 5.6 eV. It is already over 1 at 0.3 eV, the lowest energy that is looked at, so no onset is given. A clear window, in which it stays under 1 just above the plasmon, is looked for only where the plasmon lies under 5 eV.", "Between 0.5 and 5 eV, a small sphere of it in water absorbs with its most prominent peak at 2.08 eV, where its cross-section for each volume is 23 μm² per μm³ and ε is −0.88 + 8.7i. By 5 eV that cross-section has risen further, to 43. The sphere's plasmon needs ε₁ near −3.5 and a small ε₂.", "The remaining notes are on the crystal's structure and ground state.", "Another structure of this formula, one built by analogy in space group Pmmn, lies 43 meV per atom below the crystal."]}, "run_times": {"this_property": ["r²SCAN single point with independent-particle optics (4 atoms, 1,024 k-points, 60 bands, k·p interpolation between the k-points): 23 s on 4 vCPUs (Intel Xeon)."]}}